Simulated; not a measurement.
{"material": "amorphous Lu₀.₇Mg₀.₃O₁.₃₅ on 4H-SiC", "family": "amorphous insulators on GaN and silicon carbide", "design": {"channel": "4H-SiC", "host": "Lu", "guest": "Mg", "share": 0.3, "nitrogen": 0}, "what": "one cell of amorphous Lu₀.₇Mg₀.₃O₁.₃₅", "formula": "Lu32Mg14O62", "method": "Quenched from the melt with the learned potential PET-MAD, which also gave the vibrations, and relaxed with its cell in r²SCAN (our DFT code). The gap with vibrations is from one snapshot, so its difference from the gap at rest is noisy. A gap is at Γ. It passes over one filled level for every 20 anions, and up to as many empty ones that are spread over fewer than ten atoms. The optical permittivity is from r²SCAN in VASP.", "check_against_measurements": {"summary": "Barriers for holes were compared with 18 photoemission values from three groups, mostly of simple oxides on GaN. A change of insulator within one group's values was 0.63 eV off, against 1.03 eV for predicting no change, but among the metal oxides alone it was hardly better than predicting no change. Barriers for electrons failed the same check (1.6 eV off, no better than no change), and oxynitrides, the interface's own dipole and the other properties are unchecked.", "properties": {"barrier for holes": {"bar": "missed, with an error in a change of 0.63 eV, where 0.5 was allowed and predicting no change gives 1.03", "least_change_taken_as_resolved": "0.65 eV"}}, "failed": {"barrier for electrons": "an error in a change of 1.63 eV, against a bar of 0.50 and 1.60 for predicting no change"}}, "known_limit": "Against 12 measured cases on GaN and SiC, ten of this method's conduction edges were within about 0.8 eV, as often high as low. MgO's was about 3 eV too low, and that of an oxide of Al and Ti 1.5 eV too high. So a change in the barrier for electrons between insulators was no better than predicting none.", "caveats": ["By our own rule, a cell is partly crystallised if its cations' strongest Bragg peak is over half a perfect crystal's. Glassy ones have 0.15 to 0.4 of it, and some lie between.", "The hybrid's gaps of these glasses can miss those of real films by about 2 eV either way. Silica's is 9.9 eV against a measured 8.9 (Afanas'ev and Stesmans, 2000), and MgO's barriers on GaN are 2.3 eV for holes and 0.1 for electrons, against a measured 1.2 and 2.8 (Supardan and colleagues, 2019)."], "quench_ps": 14.1, "partly_crystallised": false, "density_g_cm3": 8.233, "optical_permittivity_zz": 3.616, "gap_ev": {"r2scan": 3.96, "hse06": 5.085, "dielectric_dependent_pbe0": 6.066, "dielectric_dependent_pbe0_with_vibrations": 5.765}, "cations": {"Lu": {"anions_around": 6.344, "median_bond_angstrom": 2.242}, "Mg": {"anions_around": 4.786, "median_bond_angstrom": 2.019}}, "largest_force_left_ev_angstrom": 0.017, "structure_from_learned_potential": {"lattice_angstrom": [[11.206, 0.0, 0.0], [0.0, 11.206, 0.0], [0.0, 0.0, 11.206]], "sites_fractional": [["O", 0.4305, 0.2204, 0.5141], ["O", 0.1275, 0.9155, 0.8813], ["O", 0.443, 0.7294, 0.0739], ["Mg", 0.3201, 0.2673, 0.3931], ["O", 0.6619, 0.6273, 0.6116], ["O", 0.9876, 0.4962, 0.2259], ["Mg", 0.6029, 0.9849, 0.2667], ["Mg", 0.3014, 0.5049, 0.386], ["Lu", 0.5475, 0.9273, 0.7472], ["O", 0.3577, 0.6157, 0.7102], ["Lu", 0.4281, 0.9217, 0.0309], ["O", 0.7766, 0.7478, 0.1226], ["O", 0.1926, 0.3632, 0.7114], ["Lu", 0.5756, 0.7739, 0.4733], ["Lu", 0.087, 0.4627, 0.566], ["O", 0.3389, 0.4747, 0.9409], ["Lu", 0.0451, 0.758, 0.7714], ["Mg", 0.8808, 0.4062, 0.33], ["O", 0.8786, 0.9614, 0.8345], ["O", 0.1016, 0.5963, 0.7002], ["Lu", 0.5895, 0.2421, 0.386], ["Lu", 0.3378, 0.7688, 0.2547], ["Lu", 0.3811, 0.02, 0.4854], ["Mg", 0.579, 0.3833, 0.8664], ["O", 0.4084, 0.1142, 0.019], ["O", 0.5681, 0.0368, 0.4346], ["Lu", 0.7499, 0.6226, 0.7938], ["O", 0.4507, 0.3107, 0.7633], ["O", 0.2094, 0.679, 0.9147], ["O", 0.8585, 0.4681, 0.7572], ["Lu", 0.8677, 0.3522, 0.9092], ["O", 0.3969, 0.8684, 0.854], ["O", 0.4248, 0.0708, 0.6914], ["O", 0.7932, 0.2222, 0.0573], ["Mg", 0.0783, 0.2296, 0.7255], ["O", 0.2651, 0.8601, 0.4094], ["Lu", 0.7617, 0.8887, 0.9759], ["O", 0.165, 0.8493, 0.6434], ["O", 0.9866, 0.2891, 0.5866], ["Lu", 0.592, 0.5094, 0.3668], ["O", 0.6938, 0.0343, 0.6676], ["O", 0.6985, 0.6645, 0.3616], ["O", 0.6042, 0.3946, 0.5357], ["Lu", 0.6124, 0.1475, 0.0371], ["Lu", 0.5748, 0.1984, 0.6533], ["Lu", 0.5077, 0.5209, 0.6456], ["Lu", 0.8053, 0.3651, 0.6069], ["O", 0.5348, 0.3309, 0.0262], ["O", 0.8827, 0.731, 0.6846], ["O", 0.567, 0.5447, 0.1797], ["Lu", 0.288, 0.7178, 0.5703], ["O", 0.4422, 0.8524, 0.5891], ["Lu", 0.1666, 0.5026, 0.8502], ["Lu", 0.8977, 0.849, 0.2432], ["O", 0.5151, 0.8258, 0.2958], ["O", 0.897, 0.4896, 0.4851], ["Mg", 0.7978, 0.8806, 0.6998], ["Mg", 0.6691, 0.4101, 0.1216], ["O", 0.2043, 0.1516, 0.8321], ["O", 0.2708, 0.5882, 0.2325], ["O", 0.9561, 0.0316, 0.5359], ["O", 0.6794, 0.8018, 0.8218], ["Lu", 0.8323, 0.6737, 0.5076], ["Lu", 0.3381, 0.2679, 0.9263], ["O", 0.9722, 0.26, 0.2995], ["O", 0.0385, 0.4221, 0.9809], ["O", 0.2809, 0.3165, 0.1158], ["O", 0.7039, 0.2787, 0.7815], ["O", 0.7811, 0.0029, 0.2913], ["Mg", 0.393, 0.1937, 0.1772], ["O", 0.0759, 0.1539, 0.0995], ["Lu", 0.0591, 0.1781, 0.4542], ["Mg", 0.6079, 0.7177, 0.176], ["O", 0.7692, 0.4902, 0.0012], ["O", 0.739, 0.8476, 0.5306], ["Mg", 0.1769, 0.0397, 0.2091], ["O", 0.2587, 0.8983, 0.133], ["O", 0.9245, 0.9588, 0.0784], ["O", 0.9427, 0.196, 0.8265], ["Mg", 0.0787, 0.627, 0.3112], ["Lu", 0.3942, 0.4795, 0.128], ["O", 0.2085, 0.106, 0.5725], ["O", 0.6088, 0.9443, 0.0944], ["Lu", 0.7709, 0.0293, 0.4858], ["O", 0.4298, 0.3825, 0.3156], ["Lu", 0.8989, 0.1226, 0.1899], ["O", 0.9572, 0.7082, 0.9353], ["O", 0.4406, 0.6087, 0.4642], ["O", 0.6422, 0.0384, 0.888], ["O", 0.9712, 0.7609, 0.4043], ["O", 0.7309, 0.2122, 0.5123], ["Lu", 0.0799, 0.9006, 0.4731], ["Lu", 0.9042, 0.6031, 0.0803], ["Lu", 0.1239, 0.795, 0.0284], ["Lu", 0.0934, 0.3432, 0.1513], ["O", 0.7115, 0.3739, 0.2919], ["Lu", 0.2576, 0.9814, 0.7541], ["O", 0.1857, 0.3593, 0.4282], ["Mg", 0.7842, 0.1107, 0.7993], ["O", 0.2993, 0.1195, 0.3079], ["O", 0.5704, 0.5501, 0.8263], ["O", 0.1761, 0.6038, 0.4596], ["Mg", 0.3167, 0.2353, 0.6578], ["Lu", 0.0207, 0.0597, 0.9337], ["O", 0.5568, 0.1538, 0.2211], ["Lu", 0.4039, 0.6597, 0.8891], ["O", 0.0405, 0.0045, 0.3099], ["O", 0.0329, 0.7286, 0.1764]]}, "structure_after_r2scan": {"lattice_angstrom": [[10.892, -0.112, -0.015], [-0.112, 11.196, -0.209], [-0.015, -0.209, 11.468]], "sites_fractional": [["O", 0.4373, 0.2195, 0.5256], ["O", 0.1287, 0.9169, 0.8872], ["O", 0.432, 0.7095, 0.0594], ["Mg", 0.3139, 0.2647, 0.4141], ["O", 0.7142, 0.5647, 0.6433], ["O", 0.9723, 0.4921, 0.2292], ["Mg", 0.6039, 0.9918, 0.2544], ["Mg", 0.29, 0.4998, 0.3663], ["Lu", 0.5524, 0.9205, 0.7413], ["O", 0.3966, 0.6237, 0.6879], ["Lu", 0.425, 0.912, 0.0402], ["O", 0.7731, 0.7338, 0.1283], ["O", 0.189, 0.3614, 0.7004], ["Lu", 0.5627, 0.8065, 0.4445], ["Lu", 0.0882, 0.4628, 0.5608], ["O", 0.326, 0.4744, 0.9246], ["Lu", 0.0633, 0.7548, 0.7724], ["Mg", 0.8724, 0.4046, 0.336], ["O", 0.8758, 0.9705, 0.853], ["O", 0.1391, 0.606, 0.6862], ["Lu", 0.5868, 0.252, 0.3954], ["Lu", 0.3264, 0.7589, 0.2652], ["Lu", 0.3744, 0.0234, 0.4924], ["Mg", 0.603, 0.3967, 0.8907], ["O", 0.3995, 0.1056, 0.0358], ["O", 0.5633, 0.0124, 0.4278], ["Lu", 0.7756, 0.6253, 0.8073], ["O", 0.4604, 0.322, 0.7682], ["O", 0.1898, 0.6771, 0.9097], ["O", 0.9221, 0.4736, 0.7725], ["Lu", 0.8815, 0.3486, 0.9043], ["O", 0.4015, 0.8663, 0.8584], ["O", 0.419, 0.0669, 0.6869], ["O", 0.8104, 0.1803, 0.0261], ["Mg", 0.0767, 0.2157, 0.6985], ["O", 0.264, 0.8643, 0.4122], ["Lu", 0.7868, 0.8644, 0.9816], ["O", 0.1697, 0.8573, 0.6455], ["O", 0.9775, 0.2917, 0.5756], ["Lu", 0.5737, 0.5204, 0.3648], ["O", 0.7087, 0.0354, 0.6762], ["O", 0.69, 0.6731, 0.3782], ["O", 0.5948, 0.4134, 0.5161], ["Lu", 0.6104, 0.141, 0.0331], ["Lu", 0.5804, 0.1903, 0.6786], ["Lu", 0.5255, 0.4939, 0.6733], ["Lu", 0.8044, 0.3826, 0.6122], ["O", 0.5319, 0.3258, 0.0278], ["O", 0.8957, 0.7395, 0.6861], ["O", 0.5556, 0.5444, 0.1789], ["Lu", 0.2899, 0.7127, 0.5659], ["O", 0.4423, 0.8545, 0.5871], ["Lu", 0.1445, 0.4927, 0.8407], ["Lu", 0.8947, 0.8388, 0.2513], ["O", 0.5087, 0.8351, 0.2581], ["O", 0.9035, 0.4961, 0.4844], ["Mg", 0.8107, 0.8887, 0.7068], ["Mg", 0.6573, 0.4108, 0.1327], ["O", 0.2111, 0.1537, 0.8275], ["O", 0.2497, 0.578, 0.2206], ["O", 0.9524, 0.0326, 0.539], ["O", 0.6871, 0.8049, 0.822], ["Lu", 0.8238, 0.6737, 0.5177], ["Lu", 0.3487, 0.2634, 0.934], ["O", 0.9558, 0.2558, 0.2929], ["O", 0.0367, 0.4283, 0.9995], ["O", 0.2826, 0.325, 0.1085], ["O", 0.7184, 0.3081, 0.7789], ["O", 0.782, 0.994, 0.2951], ["Mg", 0.3968, 0.2131, 0.1898], ["O", 0.0809, 0.1531, 0.1071], ["Lu", 0.0489, 0.1796, 0.4415], ["Mg", 0.5954, 0.7115, 0.156], ["O", 0.7612, 0.4679, 0.0023], ["O", 0.7239, 0.8449, 0.5489], ["Mg", 0.1824, 0.0377, 0.2134], ["O", 0.2537, 0.8887, 0.1397], ["O", 0.948, 0.9378, 0.0857], ["O", 0.9545, 0.1954, 0.8183], ["Mg", 0.0642, 0.6224, 0.3155], ["Lu", 0.3797, 0.4986, 0.1062], ["O", 0.2008, 0.1285, 0.5603], ["O", 0.622, 0.9484, 0.0712], ["Lu", 0.7636, 0.0293, 0.4937], ["O", 0.4215, 0.3741, 0.3225], ["Lu", 0.8987, 0.109, 0.1847], ["O", 0.929, 0.7113, 0.933], ["O", 0.4218, 0.6465, 0.4136], ["O", 0.5977, 0.0933, 0.855], ["O", 0.9659, 0.7601, 0.4076], ["O", 0.72, 0.2153, 0.5261], ["Lu", 0.0778, 0.9033, 0.4779], ["Lu", 0.906, 0.5874, 0.081], ["Lu", 0.1092, 0.8019, 0.0344], ["Lu", 0.0943, 0.3455, 0.1635], ["O", 0.7019, 0.3815, 0.2937], ["Lu", 0.2665, 0.9768, 0.7682], ["O", 0.1704, 0.358, 0.4086], ["Mg", 0.7842, 0.1158, 0.8187], ["O", 0.3033, 0.124, 0.3125], ["O", 0.579, 0.5598, 0.8466], ["O", 0.1725, 0.6009, 0.4509], ["Mg", 0.3188, 0.2363, 0.668], ["Lu", 0.0297, 0.072, 0.9352], ["O", 0.5687, 0.1598, 0.2223], ["Lu", 0.3968, 0.6584, 0.8755], ["O", 0.0418, 0.0046, 0.316], ["O", 0.0305, 0.7181, 0.1774]]}, "run_times": ["r²SCAN and HSE06 on the channel's crystal in our DFT code (8 atoms): 8 s on 16 vCPUs (Intel Xeon).", "melt, quench and vibrations of the glass with PET-MAD, 6 runs (108 atoms): 1,909 to 2,036 s each on 4 vCPUs (AMD EPYC).", "r²SCAN relaxation of the glass in our DFT code, 6 runs (108 atoms): 130 to 658 s each on 16 vCPUs (AMD EPYC, Intel Xeon).", "levels of the glass in our DFT code, once with HSE06 and twice with dielectric-dependent PBE0, 6 runs (108 atoms): 650 to 868 s each on 16 vCPUs (AMD EPYC, Intel Xeon).", "melt and quench of the insulator on the channel with PET-MAD, 10 runs (281 atoms): 825 to 1,439 s each on 16 vCPUs (AMD EPYC, Intel Xeon).", "r²SCAN relaxation of the stack in our DFT code, 10 runs (377 atoms): 277 to 1,169 s each on 16 vCPUs (Intel Xeon)."]}